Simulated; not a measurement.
{"formula": "Hf3FeN", "space_group": "Cmcm", "property": "magnetic ordering temperature, exchange couplings and magnons", "method": {"name": "r²SCAN linear response, with a classical Monte Carlo", "program": "The DFT code and UppASD 6.0.2"}, "notes": ["The spins are turned slightly, with all the electrons free to relax, and the energy is mapped on E = −Σ J e·e over pairs of unit vectors, so a positive J favours parallel spins.", "The model leaves out anisotropy, which can hold a collinear order against a small gain.", "The Curie–Weiss temperature is much rougher than an ordering temperature, and can have the wrong sign where couplings compete.", "A coupling's neighbours are the number of such pairs that an atom of its first site has, on average.", "An element's sites are numbered as they come in the structure.", "The values leave out spin–orbit coupling.", "The remaining notes are on the crystal's structure and ground state.", "r²SCAN can give a metal moments that are too large, or that the real one lacks, and can choose the wrong order."], "caution": "Some of these results are doubtful; see the notes after them.", "structure": {"cell": {"a": 3.265, "b": 11.15, "c": 8.572}, "sites": [["Hf", "4c", 0, 0.0616, 0.25], ["Hf", "8f", 0, 0.3657, 0.0616], ["Fe", "4c", 0, 0.7428, 0.25], ["N", "4a", 0, 0, 0]], "relaxed_in": "r²SCAN", "starting_structure": "a calculated one, made by putting other elements into a structure from the Materials Project or the Crystallography Open Database and relaxing it with the learned potential PET-OMat"}, "values": {"neel_temperature_K": null, "mean_field_temperature_K": null, "curie_weiss_temperature_K": -368, "model_keeps_the_order": false, "magnon_bandwidth_meV": null, "mean_spins_with_what_they_induce_μB": {"Fe": 0.9}, "chief_couplings": [{"pair": "Fe–Fe", "distance_Å": 3.27, "neighbours": 2, "spins": "parallel", "J_meV": -7.3}, {"pair": "Fe–Fe", "distance_Å": 4.59, "neighbours": 4, "spins": "opposed", "J_meV": -12.7}, {"pair": "Fe–Fe", "distance_Å": 5.81, "neighbours": 4, "spins": "parallel", "J_meV": -1.5}, {"pair": "Fe–Fe", "distance_Å": 6.53, "neighbours": 2, "spins": "parallel", "J_meV": 6.2}, {"pair": "Fe–Fe", "distance_Å": 7.16, "neighbours": 2, "spins": "opposed", "J_meV": -4.5}, {"pair": "Fe–Fe", "distance_Å": 7.87, "neighbours": 4, "spins": "opposed", "J_meV": -3.1}, {"pair": "Fe–Fe", "distance_Å": 9.8, "neighbours": 2, "spins": "parallel", "J_meV": 1.7}]}, "ground_state": {"method": "r²SCAN", "program": "dft", "energy_above_hull_meV_per_atom": 32, "magnetic_order": "antiferromagnetic"}, "notes_on_the_results": {"notes": ["In this calculation it is a metal. The moments on Hf1 (0.20 μB) and Hf2 (0.11 μB) count as induced, and not as spins. Induced moments are by Hirshfeld's partitioning.", "All of one atom's couplings add up to: Fe +62.1 meV. In such a sum each counts as positive where it favours this order. The model fades them out between 12 and 24 Å, and each sum is of the faded ones, though the chief couplings are given whole. In the model, parallel spins lie 79 meV per spin above this order, with the structure held.", "Cooled in UppASD, the model ends in a spiral or canted state, 0.91 meV per spin below this order. That gain is 2.8% of the cooled state's energy. In that state the Fe–Fe pairs at 4.59 Å that are opposed in this order have a mean cosine of −0.93, and the Fe–Fe pairs at 7.42 Å that are parallel in this order have a mean cosine of +0.50.", "In a classical Monte Carlo (UppASD) the cooled state orders at 179 K, against 247 K in mean field. Since that state isn't the collinear order that was calculated, neither of its temperatures is given as a value. Couplings from small turns may not hold so far from the calculated order, so they suggest only that turning some spins would lower it. Moments this small change their size as they turn, which the model leaves out, so the temperatures may be wrong by a factor of two or more.", "The response is on a k-mesh of 648 points, with a smearing of 0.1 eV.", "A metal's distant couplings converge slowly. In our test on 142 metals of up to 16 atoms, by the force theorem, a k-mesh 1.5 times as fine, with the couplings faded out by 36 Å, changed the mean-field temperature by a median 1%. It changed those stiffnesses and magnon speeds that we would give as values by a median 3%, and one in ten by over 14%, and it reversed the order's stability against small turns in 9 of the metals."]}, "run_times": {"this_property": ["r²SCAN single point (10 atoms, 96 k-points, spin-polarised, light settings): 24 s on 4 vCPUs (AMD EPYC).", "r²SCAN single point with exchange couplings (10 atoms, 648 k-points, spin-polarised): 3.3 min on 60 vCPUs (Intel Xeon).", "UppASD, classical Heisenberg Monte Carlo temperature scan with the model's ground state (2 spins and 726 couplings per cell, supercells of some thousands of spins): 11 min on 2 vCPUs (AMD EPYC).", "Together these used 3.7 vCPU-hours."]}}